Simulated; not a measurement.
{"material": "amorphous SiO₂/largely crystalline HfO₂ with an oxide layer of 75% Lu and 25% Nb", "family": "dipole layers between amorphous silica and largely crystalline hafnia", "design": {"dopant": "Lu", "codopant": "Nb", "share": 25}, "added_cations_1e14_per_cm2": {"Lu": 5.44, "Nb": 1.81}, "method": "Learned potentials made this structure. NEP89 quenched the two films, and PET-MAD relaxed them, and then, with every mass set to 25 u, melted the middle of the stack at 5000 K, held it at 3200 K for 4.5 ps, cooled it to 1400 K in 9 ps and then to 100 K, and relaxed it. r²SCAN at 500 eV (PAW, Γ point, dipole correction) then relaxed it for up to 12 steps, towards 0.12 eV/Å. Atoms tagged 0 stayed where the potentials put them, and those tagged 2 moved as one body. The undoped stacks' and crystalline oxides' values were calculated beforehand in the DFT code, with the same PAW files. A threshold shift is the vacuum step of a blank, which is the same stack with a layer of HfO₂, less this stack's.", "check_against_measurements": "This method missed its check: for six elements, differences between mean shifts were 0.32 V off, where 0.25 was allowed and predicting no change gives 0.44. That supports a large change's direction, and not its size. The other quantities are unchecked. No measured shift was compared for Lu. No measured shift was compared for Nb.", "limits": "There is no silicon channel, gate metal or fixed charge, and the layer was put at the interface by hand. The potentials have no explicit long-range electrostatics. PET-MAD's energies favour large dipoles more than r²SCAN's do, so it probably exaggerates differences between layers. The slab's free faces can set its gap. The melt's height is fixed by an assumed volume for each oxide, which the added thickness mostly repeats.", "note": "This is one small glass. Its step scatters from glass to glass by 0.6 to 1.2 V, depending on the layer, so only the mean of many is a prediction. A state's shares are as the DFT code divides it among the atoms, and another division would give other shares.", "zero_of_the_shifts": "The blank only adds HfO₂ to HfO₂, which should shift nothing, yet its vacuum step lies 0.26 ± 0.05 V from that of the stack with no layer, for an unknown cause. So the zero of these shifts is unsure by about that much, and those from the blank were mostly more negative than the measured ones. This layer's mean shift is negative from the blank and positive from the stack with no layer, so the calculation doesn't show which way it moves a threshold.", "threshold_shift_of_all_cells_V": {"mean": -0.088, "standard_error": 0.078, "cells": 126, "mean_from_the_stack_with_no_layer": 0.186}, "r2SCAN": {"vacuum_step_hafnia_less_silica_eV": -0.893, "slab_gap_eV": 3.737, "highest_filled_state_shares": {"O": 0.95, "Si": 0.0, "Hf": 0.05, "Lu": 0.0, "Nb": 0.0}, "lowest_empty_state_shares": {"O": 0.35, "Si": 0.01, "Hf": 0.01, "Lu": 0.05, "Nb": 0.58}, "threshold_shift_V": -0.134, "largest_force_left_eV_per_angstrom": 0.299, "dopants": {"Lu": {"effective_coordination_number": 5.26, "oxygen_bond_angstrom": 2.219, "share_of_its_oxygens_on_Si": 0.56, "share_of_its_oxygens_on_Hf": 0.37}, "Nb": {"effective_coordination_number": 3.57, "oxygen_bond_angstrom": 1.834, "share_of_its_oxygens_on_Si": 0.14, "share_of_its_oxygens_on_Hf": 0.14}}, "Si_O_Si_bridges": 42, "oxygens_on_one_Si": 13, "O_O_bonds": 0}, "structure_from_the_learned_potentials": {"cell_angstrom": [10.5, 10.5, 29.0], "elements": "O Si O Si O O O O O O Si O Si O O O O Si O Si O O O Si O O Si O O O O Si Si Si O O Si O Si O O O O O O O Si Si Si O Si O Si Si O Si O O O O Si O Si Si O O O O O O Si O O Hf O O O O O O O Hf O O Hf O O Hf Hf Hf Hf O O O O O Hf O O O O O Hf O Hf Hf Hf O Hf O Hf Hf O O O Hf O Hf Hf O O O O Hf O O O O O O Hf O O Hf O O Hf O O Hf Hf O O O Lu O O Nb Lu O O O Lu O Nb Lu O O O Lu O O O O O Lu", "tags": "1000110001011011010110111001100111110001110011100010011110000100000001001121121222111222111222112121122121211221121121122122122221122211211222111111111111111111111111", "positions_angstrom": [[0.801, 1.199, 10.538], [8.499, 0.38, 6.317], [6.005, 5.307, 7.909], [9.253, 5.872, 6.852], [6.052, 1.861, 11.835], [6.815, 3.898, 9.936], [2.183, 1.842, 8.098], [8.112, 10.235, 7.76], [0.698, 2.908, 6.178], [6.185, 9.24, 9.493], [9.8, 2.844, 7.025], [8.454, 2.599, 11.144], [1.003, 1.998, 9.191], [5.594, 0.103, 7.291], [1.335, 3.546, 9.778], [0.771, 1.508, 13.461], [1.512, 9.627, 7.767], [6.987, 9.018, 10.913], [10.091, 1.973, 8.361], [9.069, 6.884, 9.788], [4.217, 4.011, 9.495], [7.318, 10.379, 5.305], [6.807, 1.247, 9.358], [2.796, 4.162, 10.286], [7.829, 10.399, 11.259], [7.854, 5.862, 6.02], [1.434, 7.113, 6.003], [4.054, 6.767, 11.995], [2.893, 8.238, 9.74], [1.994, 0.681, 5.737], [9.397, 4.352, 7.391], [2.888, 7.132, 10.923], [0.222, 7.978, 12.037], [0.282, 0.011, 13.974], [10.048, 6.781, 12.871], [1.485, 9.814, 14.869], [5.011, 2.874, 6.102], [5.503, 6.865, 5.802], [4.252, 7.87, 5.81], [7.922, 7.76, 10.484], [10.399, 7.654, 10.461], [2.992, 3.474, 11.732], [9.069, 6.907, 8.116], [4.816, 9.271, 5.094], [1.86, 7.65, 12.156], [2.406, 5.743, 10.289], [9.991, 5.289, 13.467], [2.5, 8.381, 8.158], [2.096, 2.129, 6.493], [8.59, 2.023, 6.295], [2.423, 10.335, 16.082], [5.71, 4.23, 5.521], [5.738, 3.947, 8.786], [7.859, 4.315, 11.223], [6.599, 4.911, 12.191], [7.263, 1.409, 10.909], [9.351, 0.053, 17.937], [1.685, 7.072, 7.622], [0.053, 6.23, 5.884], [9.991, 10.393, 6.011], [1.025, 9.971, 6.236], [9.0, 4.338, 12.617], [6.66, 10.376, 8.473], [6.28, 5.552, 6.308], [3.852, 8.416, 7.277], [5.303, 1.534, 5.22], [3.381, 3.003, 6.068], [5.571, 2.79, 7.647], [1.128, 8.597, 5.408], [0.003, 9.421, 12.748], [5.718, 0.02, 5.668], [2.946, 6.941, 5.317], [0.472, 2.372, 18.786], [8.046, 3.882, 18.508], [6.418, 9.186, 22.086], [6.739, 0.364, 17.879], [1.033, 6.943, 18.508], [6.416, 3.94, 22.087], [4.298, 3.192, 16.686], [8.168, 3.613, 23.898], [8.168, 8.865, 23.899], [4.666, 5.054, 22.381], [4.346, 7.529, 14.704], [1.533, 3.985, 16.316], [9.9, 1.026, 19.687], [9.917, 9.188, 22.083], [1.174, 1.171, 23.846], [8.166, 10.302, 22.373], [2.141, 2.733, 17.841], [2.922, 10.169, 19.507], [8.307, 1.024, 16.337], [9.92, 1.213, 21.892], [4.668, 1.171, 23.845], [2.914, 3.941, 22.088], [4.791, 5.594, 20.084], [8.438, 7.699, 19.715], [4.668, 10.301, 22.374], [8.311, 2.341, 19.767], [1.165, 3.611, 23.906], [3.43, 8.203, 19.357], [8.303, 8.025, 16.852], [6.417, 6.464, 21.896], [2.916, 7.717, 23.478], [6.673, 1.291, 15.287], [2.916, 2.464, 23.473], [4.829, 1.497, 15.743], [9.917, 2.467, 23.474], [3.741, 6.227, 17.594], [7.864, 9.172, 18.46], [1.162, 8.864, 23.9], [1.167, 5.052, 22.38], [9.989, 6.316, 19.698], [8.161, 5.194, 20.246], [2.919, 1.218, 21.886], [1.056, 10.365, 20.223], [4.8, 4.505, 18.053], [4.663, 3.611, 23.902], [6.41, 1.25, 19.737], [2.776, 6.278, 19.581], [9.92, 3.936, 22.087], [8.16, 1.174, 23.843], [1.114, 5.317, 20.362], [1.173, 6.424, 23.85], [1.166, 10.304, 22.373], [2.971, 4.213, 18.9], [2.922, 6.467, 21.893], [2.915, 9.192, 22.091], [9.916, 6.463, 21.896], [8.169, 6.423, 23.851], [6.676, 5.433, 18.102], [6.592, 6.596, 19.782], [6.415, 1.214, 21.887], [4.668, 8.861, 23.899], [6.418, 7.715, 23.478], [9.529, 5.263, 18.029], [8.505, 2.858, 16.876], [9.917, 7.72, 23.475], [7.82, 7.649, 14.083], [8.029, 10.375, 20.217], [6.415, 2.466, 23.471], [8.169, 5.053, 22.378], [4.667, 6.421, 23.855], [2.335, 9.517, 17.484], [3.341, 1.289, 18.499], [0.69, 5.828, 16.674], [6.061, 8.143, 18.543], [4.055, 10.11, 15.839], [2.995, 6.635, 13.89], [6.012, 6.84, 13.164], [9.544, 5.538, 15.059], [2.242, 1.46, 16.081], [8.843, 5.369, 10.353], [2.181, 3.117, 14.458], [6.04, 3.049, 18.906], [7.981, 6.685, 15.557], [4.954, 3.406, 12.543], [6.062, 8.58, 12.103], [4.116, 2.189, 14.09], [4.825, 0.021, 20.255], [4.248, 8.202, 17.27], [1.612, 6.856, 15.057], [3.591, 4.905, 14.029], [0.854, 4.428, 13.331], [9.503, 0.301, 14.92], [6.419, 5.841, 15.318], [0.119, 2.72, 11.833]]}, "structure_after_r2SCAN": {"cell_angstrom": [10.5, 10.5, 29.0], "elements": "O Si O Si O O O O O O Si O Si O O O O Si O Si O O O Si O O Si O O O O Si Si Si O O Si O Si O O O O O O O Si Si Si O Si O Si Si O Si O O O O Si O Si Si O O O O O O Si O O Hf O O O O O O O Hf O O Hf O O Hf Hf Hf Hf O O O O O Hf O O O O O Hf O Hf Hf Hf O Hf O Hf Hf O O O Hf O Hf Hf O O O O Hf O O O O O O Hf O O Hf O O Hf O O Hf Hf O O O Lu O O Nb Lu O O O Lu O Nb Lu O O O Lu O O O O O Lu", "tags": "1000110001011011010110111001100111110001110011100010011110000100000001001121121222111222111222112121122121211221121121122122122221122211211222111111111111111111111111", "positions_angstrom": [[0.859, 1.073, 10.467], [8.499, 0.38, 6.317], [6.005, 5.307, 7.909], [9.253, 5.872, 6.852], [6.296, 1.795, 11.876], [6.778, 3.882, 9.982], [2.183, 1.842, 8.098], [8.112, 10.235, 7.76], [0.698, 2.908, 6.178], [6.258, 9.2, 9.478], [9.8, 2.844, 7.025], [8.59, 2.553, 10.966], [0.991, 1.944, 9.17], [5.594, 0.103, 7.291], [1.285, 3.494, 9.751], [1.122, 1.229, 13.324], [1.512, 9.627, 7.767], [7.098, 9.006, 10.881], [10.091, 1.973, 8.361], [9.114, 6.831, 9.773], [4.256, 3.916, 9.578], [7.318, 10.379, 5.305], [6.786, 1.239, 9.352], [2.752, 4.066, 10.25], [8.015, 10.357, 11.12], [7.854, 5.862, 6.02], [1.434, 7.113, 6.003], [4.309, 6.59, 11.738], [2.972, 8.197, 9.703], [1.994, 0.681, 5.737], [9.397, 4.352, 7.391], [3.075, 7.006, 10.788], [0.425, 7.763, 11.942], [0.73, -0.282, 13.849], [10.356, 6.511, 12.759], [2.018, 9.491, 14.578], [5.011, 2.874, 6.102], [5.503, 6.865, 5.802], [4.252, 7.87, 5.81], [7.981, 7.687, 10.526], [10.491, 7.536, 10.389], [2.916, 3.322, 11.666], [9.069, 6.907, 8.116], [4.816, 9.271, 5.094], [2.067, 7.456, 12.04], [2.456, 5.658, 10.169], [10.174, 5.061, 13.416], [2.5, 8.381, 8.158], [2.096, 2.129, 6.493], [8.59, 2.023, 6.295], [3.013, 9.973, 15.788], [5.71, 4.23, 5.521], [5.738, 3.947, 8.786], [7.994, 4.242, 11.183], [6.803, 4.877, 12.212], [7.412, 1.363, 10.845], [9.927, -0.322, 17.79], [1.685, 7.072, 7.622], [0.053, 6.23, 5.884], [9.991, 10.393, 6.011], [1.025, 9.971, 6.236], [9.174, 4.173, 12.513], [6.66, 10.376, 8.473], [6.28, 5.552, 6.308], [3.852, 8.416, 7.277], [5.303, 1.534, 5.22], [3.381, 3.003, 6.068], [5.571, 2.79, 7.647], [1.128, 8.597, 5.408], [0.265, 9.204, 12.627], [5.718, 0.02, 5.668], [2.946, 6.941, 5.317], [1.017, 2.008, 18.598], [8.581, 3.429, 18.332], [6.992, 8.732, 21.872], [7.304, -0.063, 17.704], [1.553, 6.473, 18.27], [6.989, 3.486, 21.874], [4.928, 2.737, 16.464], [8.742, 3.16, 23.684], [8.742, 8.411, 23.685], [5.24, 4.6, 22.167], [4.435, 7.384, 14.454], [2.071, 3.635, 16.154], [10.496, 0.625, 19.49], [10.49, 8.734, 21.869], [1.748, 0.717, 23.632], [8.74, 9.849, 22.159], [2.676, 2.302, 17.624], [3.49, 9.689, 19.234], [8.753, 0.619, 16.206], [10.494, 0.759, 21.678], [5.242, 0.717, 23.631], [3.488, 3.487, 21.874], [5.362, 5.161, 19.867], [9.033, 7.239, 19.449], [5.242, 9.848, 22.16], [8.862, 1.892, 19.579], [1.739, 3.158, 23.692], [3.997, 7.728, 19.077], [8.937, 8.015, 16.487], [6.991, 6.01, 21.682], [3.49, 7.264, 23.264], [7.21, 0.962, 15.034], [3.49, 2.011, 23.259], [5.328, 1.214, 15.23], [10.491, 2.013, 23.26], [4.296, 5.753, 17.375], [8.452, 8.787, 18.315], [1.736, 8.411, 23.686], [1.741, 4.598, 22.166], [10.557, 5.85, 19.516], [8.706, 4.755, 20.05], [3.493, 0.764, 21.672], [1.64, 9.917, 19.994], [5.358, 4.033, 17.858], [5.237, 3.158, 23.688], [6.956, 0.815, 19.546], [3.347, 5.824, 19.334], [10.494, 3.483, 21.873], [8.734, 0.721, 23.629], [1.699, 4.874, 20.15], [1.747, 5.97, 23.636], [1.74, 9.85, 22.159], [3.551, 3.736, 18.703], [3.495, 6.014, 21.68], [3.489, 8.738, 21.877], [10.49, 6.009, 21.682], [8.743, 5.969, 23.637], [7.231, 4.982, 17.87], [7.154, 6.149, 19.551], [6.989, 0.76, 21.673], [5.242, 8.407, 23.685], [6.992, 7.261, 23.264], [10.058, 4.78, 17.89], [9.016, 2.454, 16.677], [10.491, 7.266, 23.261], [8.159, 7.456, 13.738], [8.598, 9.934, 20.036], [6.989, 2.012, 23.257], [8.743, 4.599, 22.164], [5.241, 5.967, 23.641], [2.979, 9.078, 17.145], [3.822, 0.84, 18.272], [1.035, 5.39, 16.476], [6.683, 7.696, 18.301], [4.62, 9.844, 15.443], [3.128, 6.422, 13.676], [6.163, 6.869, 13.053], [9.665, 5.297, 14.973], [2.759, 1.099, 15.818], [8.9, 5.305, 10.278], [2.525, 2.813, 14.232], [6.575, 2.614, 18.759], [8.292, 6.724, 15.343], [5.075, 3.424, 12.14], [6.17, 8.682, 12.113], [4.486, 2.11, 13.738], [5.373, -0.425, 20.028], [4.889, 7.677, 16.928], [1.768, 6.534, 14.855], [3.856, 4.736, 13.766], [0.98, 4.125, 13.366], [10.008, -0.074, 14.856], [6.523, 6.371, 15.482], [0.234, 2.517, 11.856]]}, "run_times": ["melt and quench of 2 cells with the learned potential PET-MAD, 64 runs (166 atoms): 3,004 to 6,030 s each on 4 vCPUs (AMD EPYC).", "r²SCAN relaxation, 127 runs (166 atoms): 113 to 1,209 s each on 16 vCPUs (AMD EPYC, Intel Xeon).", "HSE06 single point, 4 runs (166 atoms): 428 to 587 s each on 16 vCPUs (AMD EPYC)."]}